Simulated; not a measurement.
{"formula": "Np2AsON", "space_group": "P3m1", "property": "band gap", "method": {"name": "HSE06, without phonons or spin–orbit coupling", "program": "dft", "known_error": "We have no test on such magnets, and in our tests on four magnetic dioxides of actinides HSE06 missed the measured gap by 0.3 eV on average."}, "notes": ["The least direct gap is taken within one spin.", "HSE06's band edges were sought on its k-mesh, at points where the ground state's bands lie at or near their edges, and where its own levels pointed to a narrower gap. So a place that symmetry doesn't fix is usually taken from those bands, and is only rough.", "HSE06 with spin–orbit coupling isn't set up here for magnets.", "Spin–orbit coupling, which is left out, splits a partly filled f shell, and may change this gap markedly.", "Coordinates of k are in the reciprocal axes of the conventional cell.", "The remaining notes are on the crystal's structure and ground state.", "A partly filled 5f shell has several states in r²SCAN, and a calculation can end in one that is up to 0.1 eV per atom above the lowest, with another gap and another ranking of the magnetic orders. In our tests, r²SCAN's volumes for metals with moments on uranium, plutonium or americium ran from 6% too small to 15% too large.", "The ground state's moments on neptunium are the spins alone, without the orbital moments that spin–orbit coupling brings. The real moments on neptunium, and their order, may be quite different, and in many such metals they vanish.", "DFT can miss strong correlation in the 5f bands of neptunium, so the real states at the Fermi level may be quite different.", "r²SCAN can give a metal moments that are too large, or that the real one lacks, and can choose the wrong order."], "caution": "Some of these results are doubtful; see the notes after them.", "values": {"band_gap_eV": 1.03, "gap_type": "indirect", "valence_top_at": "near k = (0, 0, 0.25)", "conduction_bottom_at": "K", "least_direct_gap_eV": 1.18, "least_direct_gap_at": "A", "band_gap_with_spin_orbit_eV": null}, "structure": {"cell": {"a": 3.87, "c": 6.771}, "sites": [["Np", "1a", 0, 0, 0], ["Np", "1b", "1/3", "2/3", 0.431], ["As", "1c", "2/3", "1/3", 0.7126], ["O", "1a", 0, 0, 0.3434], ["N", "1b", "1/3", "2/3", 0.0931]], "relaxed_in": "r²SCAN", "starting_structure": "a guess, made by putting other elements into another crystal's structure, and relaxing or resizing it with learned potentials"}, "ground_state": {"method": "r²SCAN", "program": "dft", "energy_above_hull_meV_per_atom": 0, "band_gap_eV": 0.0, "band_gap_with_spin_orbit_eV": 0.0, "magnetic_order": "ferromagnetic"}, "notes_on_the_results": {"notes": ["Both edges belong to the majority spin.", "HSE06's state is the lower of two that were found with the d or f orbitals filled differently, by 3 meV per atom.", "The structure was relaxed as a metal's, since r²SCAN leaves it no gap.", "The remaining notes are on the crystal's structure and ground state.", "The ground state's bands, in r²SCAN, touch or overlap only slightly, and that functional can close a real gap.", "Spin–orbit coupling takes the ground state's density of states at the Fermi level from 0.17 to 0.21 per eV per atom."]}, "run_times": {"this_property": ["HSE06 single point with band energies, 2 runs (5 atoms, 196 k-points, bands at 4 k-points, spin-polarised): 2.2 to 3.9 min each on 16 vCPUs.", "PBEsol+U single point, 2 runs (5 atoms, 36 k-points, spin-polarised): 11 to 17 s each on 4 vCPUs (Intel Xeon).", "PBEsol+U search for the lowest filling of the orbitals (5 atoms, 36 k-points, spin-polarised, light settings): 83 s on 4 vCPUs (Intel Xeon).", "Together these used 1.8 vCPU-hours."]}}